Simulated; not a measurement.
{"material": "amorphous SiO₂/largely crystalline HfO₂ with an oxide layer of 75% B and 25% Zr", "family": "dipole layers between amorphous silica and largely crystalline hafnia", "design": {"dopant": "B", "codopant": "Zr", "share": 25}, "added_cations_1e14_per_cm2": {"B": 5.44, "Zr": 1.81}, "method": "Learned potentials made this structure. NEP89 quenched the two films, and PET-MAD relaxed them, and then, with every mass set to 25 u, melted the middle of the stack at 5000 K, held it at 3200 K for 4.5 ps, cooled it to 1400 K in 9 ps and then to 100 K, and relaxed it. r²SCAN at 500 eV (PAW, Γ point, dipole correction) then relaxed it for up to 12 steps, towards 0.12 eV/Å. Atoms tagged 0 stayed where the potentials put them, and those tagged 2 moved as one body. The undoped stacks' and crystalline oxides' values were calculated beforehand in the DFT code, with the same PAW files. A threshold shift is the vacuum step of a blank, which is the same stack with a layer of HfO₂, less this stack's.", "check_against_measurements": "This method missed its check: for six elements, differences between mean shifts were 0.32 V off, where 0.25 was allowed and predicting no change gives 0.44. That supports a large change's direction, and not its size. The other quantities are unchecked. No measured shift was compared for B. No measured shift was compared for Zr.", "limits": "There is no silicon channel, gate metal or fixed charge, and the layer was put at the interface by hand. The potentials have no explicit long-range electrostatics. PET-MAD's energies favour large dipoles more than r²SCAN's do, so it probably exaggerates differences between layers. The slab's free faces can set its gap. The melt's height is fixed by an assumed volume for each oxide, which the added thickness mostly repeats.", "note": "This is one small glass. Its step scatters from glass to glass by 0.6 to 1.2 V, depending on the layer, so only the mean of many is a prediction. A state's shares are as the DFT code divides it among the atoms, and another division would give other shares.", "zero_of_the_shifts": "The blank only adds HfO₂ to HfO₂, which should shift nothing, yet its vacuum step lies 0.26 ± 0.05 V from that of the stack with no layer, for an unknown cause. So the zero of these shifts is unsure by about that much, and those from the blank were mostly more negative than the measured ones. This layer's mean shift is negative from the blank and positive from the stack with no layer, so the calculation doesn't show which way it moves a threshold.", "threshold_shift_of_all_cells_V": {"mean": -0.006, "standard_error": 0.083, "cells": 126, "mean_from_the_stack_with_no_layer": 0.252}, "r2SCAN": {"vacuum_step_hafnia_less_silica_eV": -1.921, "slab_gap_eV": 4.114, "highest_filled_state_shares": {"O": 0.95, "Si": 0.0, "Hf": 0.03, "B": 0.01, "Zr": 0.0}, "lowest_empty_state_shares": {"O": 0.4, "Si": 0.0, "Hf": 0.59, "B": 0.0, "Zr": 0.01}, "threshold_shift_V": 0.261, "largest_force_left_eV_per_angstrom": 0.157, "dopants": {"B": {"effective_coordination_number": 2.99, "oxygen_bond_angstrom": 1.37, "share_of_its_oxygens_on_Si": 0.12, "share_of_its_oxygens_on_Hf": 0.62}, "Zr": {"effective_coordination_number": 4.52, "oxygen_bond_angstrom": 2.053, "share_of_its_oxygens_on_Si": 0.11, "share_of_its_oxygens_on_Hf": 0.67}}, "Si_O_Si_bridges": 46, "oxygens_on_one_Si": 4, "O_O_bonds": 0}, "structure_from_the_learned_potentials": {"cell_angstrom": [10.5, 10.5, 29.0], "elements": "O O O O O O Si O O O O Si O Si O O O O O O Si Si O O O Si O O Si Si O O Si O O O Si Si O O O Si O Si O Si O O O O O Si Si Si O O Si Si O Si O Si O Si O O O Si O O O Si O Hf Hf O O Hf O Hf Hf O O Hf O O Hf O O O O O Hf Hf Hf O O O O O O Hf O Hf O O O Hf O Hf O Hf Hf Hf O O Hf O O O O O O Hf O O O O O O O O Hf O O O Hf Hf O O Hf Hf O O O O O B Zr O B O O O O O B B O B O Zr B O O", "tags": "011100101001001010101011100101000010110010110100011001110010010011011101122211221122222221111111222122221222111221111121211112221121122121222111111111111111111111111", "positions_angstrom": [[5.513, 0.102, 5.659], [9.894, 0.634, 10.062], [0.134, 6.417, 12.277], [6.378, 6.922, 10.231], [1.048, 9.253, 6.422], [4.401, 6.578, 8.547], [4.328, 3.367, 9.793], [0.268, 1.223, 5.617], [5.768, 0.576, 12.643], [9.171, 1.807, 7.604], [7.974, 6.078, 5.489], [4.706, 0.372, 13.838], [6.774, 4.021, 6.468], [9.333, 6.546, 8.231], [8.27, 0.331, 12.075], [2.059, 8.61, 8.736], [9.694, 8.784, 11.322], [5.366, 3.629, 8.549], [9.446, 6.636, 9.836], [2.837, 3.448, 9.109], [5.194, 7.638, 9.43], [8.251, 4.642, 6.268], [4.59, 4.494, 10.952], [8.141, 6.697, 12.128], [4.787, 4.191, 13.614], [6.03, 10.327, 8.673], [4.247, 4.987, 6.505], [6.489, 0.136, 10.161], [10.263, 1.562, 8.756], [2.632, 8.824, 10.245], [8.074, 7.434, 7.676], [4.642, 2.486, 6.25], [9.298, 1.867, 5.984], [9.106, 3.44, 5.546], [0.278, 0.305, 12.73], [2.879, 0.58, 6.158], [6.797, 10.311, 11.716], [1.62, 6.191, 11.654], [4.71, 0.629, 8.132], [7.489, 8.835, 5.562], [3.376, 1.056, 13.084], [4.408, 0.924, 6.542], [1.875, 7.689, 11.092], [3.056, 1.279, 11.473], [7.22, 0.104, 7.619], [4.412, 5.187, 12.418], [5.75, 8.758, 8.436], [9.016, 5.047, 7.657], [2.831, 7.26, 6.602], [1.879, 2.418, 11.329], [2.556, 10.354, 10.804], [1.318, 0.357, 6.538], [1.547, 7.996, 7.328], [1.55, 3.476, 10.109], [0.526, 3.03, 18.636], [1.393, 5.01, 10.564], [7.268, 7.373, 6.243], [4.265, 6.544, 6.925], [6.606, 8.757, 12.081], [5.257, 3.793, 6.937], [1.049, 0.831, 8.075], [6.643, 7.176, 11.811], [5.643, 7.14, 6.283], [7.098, 10.354, 6.007], [4.304, 1.937, 10.619], [4.196, 8.423, 10.42], [0.276, 7.023, 7.611], [9.748, 10.411, 11.538], [5.474, 6.412, 12.605], [0.219, 3.009, 9.336], [8.124, 0.929, 5.345], [9.5, 7.171, 11.377], [3.525, 10.005, 18.011], [0.342, 1.946, 23.224], [0.342, 7.201, 23.222], [5.595, 3.099, 23.646], [5.55, 4.304, 15.882], [7.359, 1.209, 15.881], [9.096, 8.35, 23.647], [9.093, 9.786, 22.118], [0.211, 1.0, 19.56], [8.999, 10.142, 19.934], [2.087, 8.348, 23.648], [7.342, 7.202, 23.227], [7.342, 0.696, 21.638], [3.842, 0.696, 21.635], [2.092, 4.535, 22.125], [5.593, 8.35, 23.655], [9.093, 5.908, 23.596], [5.571, 7.372, 19.892], [5.596, 10.192, 20.02], [5.502, 2.109, 19.361], [6.456, 6.288, 16.377], [1.882, 8.977, 18.246], [7.207, 0.867, 19.42], [7.528, 7.4, 17.966], [7.346, 3.423, 21.831], [3.842, 5.948, 21.64], [0.345, 5.939, 21.643], [3.449, 3.271, 15.254], [0.344, 3.413, 21.833], [3.842, 7.199, 23.227], [5.589, 0.658, 23.592], [2.091, 9.784, 22.117], [3.366, 7.264, 14.792], [0.342, 8.663, 21.824], [2.095, 5.906, 23.597], [5.594, 4.539, 22.121], [10.315, 5.511, 17.772], [3.893, 0.776, 19.448], [9.285, 0.585, 15.509], [5.592, 9.787, 22.123], [9.096, 4.537, 22.124], [7.136, 6.183, 19.569], [1.971, 10.095, 20.045], [8.021, 6.104, 15.298], [5.474, 3.624, 17.974], [9.703, 8.079, 16.324], [2.09, 3.095, 23.653], [7.231, 2.453, 17.488], [3.843, 3.422, 21.836], [7.263, 4.876, 17.974], [2.021, 4.557, 19.828], [4.059, 6.27, 19.556], [5.502, 0.974, 15.129], [9.091, 0.656, 23.591], [3.843, 8.67, 21.838], [0.342, 0.689, 21.639], [4.696, 5.623, 17.795], [9.074, 5.039, 19.931], [7.341, 5.949, 21.643], [3.78, 2.437, 17.447], [9.932, 6.178, 15.897], [9.093, 3.098, 23.65], [5.59, 5.908, 23.595], [7.504, 10.398, 17.632], [7.343, 1.952, 23.22], [0.448, 6.189, 19.523], [7.342, 8.67, 21.836], [2.091, 0.654, 23.589], [3.841, 1.948, 23.221], [9.038, 3.75, 18.161], [2.281, 7.211, 19.346], [1.192, 6.33, 15.023], [2.013, 7.887, 16.618], [9.434, 3.941, 16.139], [4.251, 9.36, 14.198], [3.053, 2.375, 16.235], [0.431, 1.145, 14.582], [1.998, 1.56, 15.914], [2.181, 7.161, 15.472], [10.187, 2.896, 14.182], [0.306, 10.31, 17.961], [2.222, 2.12, 19.813], [7.868, 2.765, 14.776], [2.883, 5.722, 12.539], [9.118, 3.222, 14.985], [4.602, 3.929, 14.943], [10.281, 7.935, 19.11], [4.402, 8.167, 14.87], [8.907, 2.14, 19.448], [8.991, 8.972, 17.88], [1.657, 3.278, 19.373], [5.54, 7.8, 15.521], [5.588, 4.722, 19.963]]}, "structure_after_r2SCAN": {"cell_angstrom": [10.5, 10.5, 29.0], "elements": "O O O O O O Si O O O O Si O Si O O O O O O Si Si O O O Si O O Si Si O O Si O O O Si Si O O O Si O Si O Si O O O O O Si Si Si O O Si Si O Si O Si O Si O O O Si O O O Si O Hf Hf O O Hf O Hf Hf O O Hf O O Hf O O O O O Hf Hf Hf O O O O O O Hf O Hf O O O Hf O Hf O Hf Hf Hf O O Hf O O O O O O Hf O O O O O O O O Hf O O O Hf Hf O O Hf Hf O O O O O B Zr O B O O O O O B B O B O Zr B O O", "tags": "011100101001001010101011100101000010110010110100011001110010010011011101122211221122222221111111222122221222111221111121211112221121122121222111111111111111111111111", "positions_angstrom": [[5.513, 0.102, 5.659], [9.875, 0.677, 10.091], [0.062, 6.409, 12.196], [6.319, 6.971, 10.288], [1.048, 9.253, 6.422], [4.401, 6.578, 8.547], [4.318, 3.389, 9.765], [0.268, 1.223, 5.617], [5.692, 0.627, 12.732], [9.171, 1.807, 7.604], [7.974, 6.078, 5.489], [4.377, 0.439, 13.66], [6.774, 4.021, 6.468], [9.333, 6.546, 8.231], [8.154, 0.348, 12.052], [2.059, 8.61, 8.736], [9.594, 8.804, 11.287], [5.366, 3.629, 8.549], [9.377, 6.639, 9.831], [2.837, 3.448, 9.109], [5.157, 7.664, 9.436], [8.251, 4.642, 6.268], [4.577, 4.56, 10.862], [8.076, 6.751, 12.163], [4.452, 4.062, 13.445], [6.03, 10.327, 8.673], [4.247, 4.987, 6.505], [6.384, 0.11, 10.198], [10.263, 1.562, 8.756], [2.589, 8.879, 10.233], [8.074, 7.434, 7.676], [4.642, 2.486, 6.25], [9.298, 1.867, 5.984], [9.106, 3.44, 5.546], [0.07, 0.263, 12.826], [2.879, 0.58, 6.158], [6.67, 10.321, 11.764], [1.547, 6.263, 11.554], [4.71, 0.629, 8.132], [7.489, 8.835, 5.562], [3.188, 1.227, 12.912], [4.408, 0.924, 6.542], [1.784, 7.799, 11.107], [2.912, 1.377, 11.332], [7.22, 0.104, 7.619], [4.308, 5.189, 12.323], [5.75, 8.758, 8.436], [9.016, 5.047, 7.657], [2.831, 7.26, 6.602], [1.747, 2.51, 11.223], [2.46, 10.427, 10.705], [1.318, 0.357, 6.538], [1.547, 7.996, 7.328], [1.493, 3.571, 10.005], [-0.242, 3.398, 18.343], [1.36, 5.127, 10.403], [7.268, 7.373, 6.243], [4.265, 6.544, 6.925], [6.474, 8.775, 12.179], [5.257, 3.793, 6.937], [1.049, 0.831, 8.075], [6.553, 7.198, 11.874], [5.643, 7.14, 6.283], [7.098, 10.354, 6.007], [4.251, 1.971, 10.584], [4.144, 8.455, 10.415], [0.276, 7.023, 7.611], [9.63, 10.42, 11.534], [5.4, 6.362, 12.637], [0.188, 3.057, 9.231], [8.124, 0.929, 5.345], [9.414, 7.192, 11.352], [2.848, 10.316, 17.776], [-0.455, 2.398, 22.919], [-0.455, 7.653, 22.918], [4.798, 3.551, 23.341], [4.906, 4.43, 15.726], [6.643, 1.377, 15.773], [8.299, 8.803, 23.342], [8.296, 10.238, 21.814], [-0.549, 1.376, 19.266], [8.274, 10.558, 19.648], [1.29, 8.801, 23.344], [6.545, 7.654, 22.923], [6.544, 1.149, 21.333], [3.044, 1.149, 21.331], [1.295, 4.987, 21.821], [4.796, 8.802, 23.35], [8.296, 6.36, 23.291], [4.784, 7.764, 19.452], [4.821, 10.583, 19.741], [4.77, 2.505, 19.222], [5.793, 6.478, 16.108], [1.16, 9.392, 17.9], [6.464, 1.223, 19.17], [6.824, 7.673, 17.591], [6.548, 3.875, 21.526], [3.045, 6.4, 21.336], [-0.452, 6.392, 21.338], [2.918, 3.257, 15.007], [-0.453, 3.866, 21.529], [3.044, 7.651, 22.922], [4.792, 1.111, 23.288], [1.294, 10.236, 21.812], [2.61, 7.598, 14.512], [-0.455, 9.116, 21.519], [1.298, 6.359, 23.292], [4.797, 4.992, 21.817], [9.508, 5.856, 17.483], [3.138, 1.182, 19.148], [8.478, 0.444, 15.549], [4.795, 10.239, 21.818], [8.299, 4.989, 21.82], [6.379, 6.603, 19.252], [1.172, 10.508, 19.718], [7.276, 6.231, 14.966], [4.726, 3.939, 17.8], [8.888, 8.256, 15.88], [1.293, 3.548, 23.349], [6.514, 2.699, 17.331], [3.046, 3.874, 21.532], [6.486, 5.174, 17.748], [1.199, 4.973, 19.532], [3.283, 6.635, 19.21], [4.827, 1.02, 15.096], [8.294, 1.108, 23.286], [3.046, 9.122, 21.533], [-0.456, 1.142, 21.334], [3.849, 5.84, 17.504], [8.302, 5.466, 19.646], [6.544, 6.401, 21.338], [3.107, 2.612, 17.284], [9.191, 6.36, 15.564], [8.296, 3.55, 23.346], [4.793, 6.36, 23.29], [6.657, 10.619, 17.456], [6.546, 2.405, 22.915], [-0.348, 6.624, 19.187], [6.544, 9.123, 21.532], [1.294, 1.106, 23.285], [3.044, 2.401, 22.917], [8.28, 4.09, 17.93], [1.511, 7.57, 18.856], [0.513, 6.658, 14.922], [1.151, 8.69, 16.034], [8.774, 4.128, 15.906], [3.856, 9.424, 13.742], [2.47, 2.456, 16.036], [-0.168, 0.943, 14.702], [1.44, 1.595, 15.783], [1.41, 7.656, 15.152], [9.671, 2.694, 14.256], [-0.415, 10.741, 17.598], [1.469, 2.543, 19.536], [7.317, 2.797, 14.586], [2.807, 5.784, 12.427], [8.558, 3.229, 14.864], [4.082, 3.921, 14.75], [9.547, 8.361, 18.652], [3.756, 8.338, 14.553], [8.165, 2.543, 19.253], [8.314, 9.39, 17.325], [0.872, 3.679, 19.096], [4.793, 7.93, 15.315], [4.816, 5.15, 19.692]]}, "run_times": ["melt and quench of 2 cells with the learned potential PET-MAD, 64 runs (165 atoms): 2,003 to 8,393 s each on 4 vCPUs (AMD EPYC, Intel Xeon).", "r²SCAN relaxation, 128 runs (165 atoms): 113 to 844 s each on 16 vCPUs (AMD EPYC, Intel Xeon).", "HSE06 single point, 4 runs (165 atoms): 447 to 680 s each on 16 vCPUs (AMD EPYC, Intel Xeon)."]}